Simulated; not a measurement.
{"material": "amorphous SiO₂/largely crystalline HfO₂ with an oxide layer of Be, at 10.9×10¹⁴ cations/cm²", "family": "thinner and thicker dipole layers between amorphous silica and largely crystalline hafnia", "design": {"dopant": "Be", "codopant": null, "share": 50, "cations": 12}, "added_cations_1e14_per_cm2": {"Be": 10.88}, "method": "Learned potentials made this structure. NEP89 quenched the two films, and PET-MAD relaxed them, and then, with every mass set to 25 u, melted the middle of the stack at 5000 K, held it at 3200 K for 4.5 ps, cooled it to 1400 K in 9 ps and then to 100 K, and relaxed it. r²SCAN at 500 eV (PAW, Γ point, dipole correction) then relaxed it for up to 12 steps, towards 0.12 eV/Å. Atoms tagged 0 stayed where the potentials put them, and those tagged 2 moved as one body. The undoped stacks' and crystalline oxides' values were calculated beforehand in the DFT code, with the same PAW files. A threshold shift is the vacuum step of a blank, which is the same stack with a layer of HfO₂, less this stack's. The blank's layer has as many cations as this one. What HSE06 adds to the blank is taken from a blank with eight. No cell was tested for whether bonds still join the silica to the hafnia.", "check_against_measurements": "At this dose the method failed its check. With La, Al and Y, mean shifts from the blank were 0.37 V off, where predicting no shift gives 0.29, though the three came out in the measured order. From the stack with no layer, which wasn't the check's zero, they were 0.20 V off. The measured values were interpolated or scaled from other doses, and the other elements and quantities are unchecked at this one. No measured shift was compared for Be.", "limits": "There is no silicon channel, gate metal or fixed charge, and the layer was put at the interface by hand. The potentials have no explicit long-range electrostatics. PET-MAD's energies favour large dipoles more than r²SCAN's do, so it probably exaggerates differences between layers. The slab's free faces can set its gap. The melt's height is fixed by an assumed volume for each oxide, which the added thickness mostly repeats.", "note": "This is one small glass. Its step scatters from glass to glass by 0.6 to 1.2 V, depending on the layer, so only the mean of many is a prediction. A state's shares are as the DFT code divides it among the atoms, and another division would give other shares.", "zero_of_the_shifts": "The blank only adds HfO₂ to HfO₂, which should shift nothing, yet its vacuum step lies 0.41 ± 0.05 V from that of the stack with no layer, for an unknown cause. So the zero of these shifts is unsure by about that much, and those from the blank were mostly more negative than the measured ones. This layer's mean shift is negative from the blank and positive from the stack with no layer, so the calculation doesn't show which way it moves a threshold.", "threshold_shift_of_all_cells_V": {"mean": -0.054, "standard_error": 0.084, "cells": 128, "mean_from_the_stack_with_no_layer": 0.356}, "r2SCAN": {"vacuum_step_hafnia_less_silica_eV": -1.321, "slab_gap_eV": 4.251, "highest_filled_state_shares": {"O": 0.94, "Si": 0.01, "Hf": 0.03, "Be": 0.02}, "lowest_empty_state_shares": {"O": 0.4, "Si": 0.0, "Hf": 0.59, "Be": 0.0}, "threshold_shift_V": -0.724, "largest_force_left_eV_per_angstrom": 0.084, "dopants": {"Be": {"effective_coordination_number": 3.27, "oxygen_bond_angstrom": 1.588, "share_of_its_oxygens_on_Si": 0.48, "share_of_its_oxygens_on_Hf": 0.58}}, "Si_O_Si_bridges": 40, "oxygens_on_one_Si": 16, "O_O_bonds": 0}, "structure_from_the_learned_potentials": {"cell_angstrom": [10.5, 10.5, 28.0], "elements": "O O O O Si O O Si O O O Si O O Si O O Si O O O O O O O O O O Si O Si O Si O O Si O Si O O O O Si O Si O O Si O O Si Si Si O O Si O O O O O Si Si O Si Si O Si Si Si O O O O O O O O O O Hf Hf Hf Hf Hf O Hf O O Hf Hf O O O O O O O O Hf O O O Hf Hf O Hf O O Hf Hf O Hf O O Hf O O O O O O Hf O O Hf Hf Hf O O Hf Hf Hf O Hf O O O O O O O O O Be O O O O O Be Be O Be Be O O Be O Be Be O O Be Be Be O Be", "tags": "010000101011000010001100101101100111011101101010101010001111111000110110212121212221211122121222221122121221111222212111122112112111222211111221111111111111111111111111", "positions_angstrom": [[1.927, 1.31, 7.664], [8.716, 0.385, 17.071], [3.949, 4.829, 5.893], [0.362, 1.265, 5.544], [1.901, 1.433, 6.032], [4.692, 8.739, 5.409], [8.102, 5.993, 16.678], [2.369, 4.428, 6.023], [9.436, 0.643, 11.497], [0.579, 6.617, 7.467], [3.74, 10.323, 14.188], [7.83, 4.817, 12.982], [9.398, 4.539, 7.244], [5.057, 4.369, 8.094], [8.849, 8.543, 6.089], [2.846, 0.21, 5.517], [0.305, 9.161, 12.464], [0.757, 1.27, 8.781], [10.086, 7.746, 5.368], [2.122, 8.178, 5.888], [6.787, 0.737, 11.509], [0.825, 6.781, 12.023], [7.41, 8.107, 5.456], [7.438, 3.297, 8.47], [5.401, 2.522, 9.979], [5.612, 6.641, 6.703], [4.677, 8.046, 9.659], [1.426, 0.954, 12.201], [5.364, 5.053, 6.663], [1.124, 3.65, 12.043], [4.052, 1.191, 13.451], [6.166, 9.104, 7.527], [8.04, 3.655, 6.992], [0.114, 2.64, 14.001], [0.348, 5.214, 9.699], [8.768, 8.094, 9.277], [9.86, 1.13, 7.976], [9.46, 8.942, 13.521], [5.013, 5.173, 13.828], [0.704, 2.618, 9.626], [2.357, 2.89, 5.47], [8.189, 9.504, 9.909], [3.589, 7.596, 10.787], [6.804, 4.389, 6.182], [1.358, 2.33, 12.979], [1.598, 4.3, 7.479], [4.229, 1.097, 11.84], [5.981, 8.136, 6.22], [7.267, 3.396, 12.632], [1.528, 5.65, 5.268], [5.394, 6.502, 13.089], [9.491, 1.085, 6.389], [6.075, 3.794, 9.242], [8.904, 10.156, 5.937], [3.611, 9.394, 7.715], [0.962, 7.053, 5.95], [6.968, 6.173, 12.421], [10.303, 7.836, 9.839], [7.852, 6.932, 9.804], [0.891, 10.496, 9.851], [6.346, 4.881, 10.329], [8.081, 10.255, 11.333], [5.379, 1.105, 10.692], [8.875, 8.168, 7.663], [4.966, 9.235, 8.606], [0.256, 5.11, 7.982], [4.503, 6.67, 11.751], [0.84, 6.739, 10.397], [3.306, 9.262, 6.116], [0.428, 10.486, 11.406], [5.197, 0.027, 9.532], [8.444, 2.309, 6.169], [2.601, 6.639, 22.669], [2.626, 8.037, 18.904], [2.597, 1.39, 22.672], [3.566, 9.673, 17.041], [6.099, 9.079, 22.728], [6.255, 2.143, 18.153], [4.346, 1.429, 20.718], [0.9, 6.507, 17.199], [9.6, 5.268, 21.198], [4.349, 2.683, 22.302], [0.85, 7.931, 22.3], [2.377, 2.706, 16.148], [7.848, 7.932, 22.3], [0.748, 9.511, 17.914], [0.578, 7.583, 18.785], [9.558, 0.294, 19.193], [7.848, 1.432, 20.717], [0.849, 2.681, 22.301], [0.873, 1.155, 18.522], [2.6, 9.08, 22.732], [5.923, 10.478, 16.658], [0.851, 4.153, 20.912], [0.845, 1.431, 20.716], [2.599, 3.831, 22.73], [9.598, 6.636, 22.67], [7.846, 6.682, 20.715], [5.332, 7.777, 14.094], [1.966, 5.95, 15.562], [6.097, 6.638, 22.67], [9.599, 3.827, 22.723], [6.085, 7.911, 17.968], [2.601, 0.018, 21.203], [9.439, 1.369, 15.421], [6.099, 1.39, 22.672], [6.099, 5.268, 21.199], [10.011, 2.818, 18.674], [9.41, 7.385, 14.097], [8.215, 1.829, 18.512], [6.264, 1.966, 16.005], [7.849, 9.405, 20.912], [6.099, 0.018, 21.202], [9.6, 9.076, 22.723], [6.1, 3.83, 22.727], [4.548, 0.816, 18.226], [4.347, 6.68, 20.713], [0.658, 5.387, 14.136], [5.998, 5.617, 19.04], [4.174, 1.932, 16.543], [2.661, 0.242, 19.069], [4.349, 4.153, 20.913], [4.349, 7.93, 22.3], [6.028, 4.008, 15.964], [3.322, 4.435, 15.589], [7.849, 2.683, 22.301], [3.899, 8.638, 15.239], [7.666, 6.716, 18.493], [4.349, 9.403, 20.913], [2.594, 5.373, 19.03], [0.822, 4.45, 18.346], [4.205, 6.739, 18.519], [9.601, 0.018, 21.2], [0.853, 9.404, 20.913], [2.599, 5.268, 21.2], [7.848, 4.154, 20.911], [6.026, 10.26, 19.107], [8.037, 5.062, 14.582], [2.149, 2.75, 18.215], [9.105, 8.244, 18.406], [0.822, 1.366, 16.43], [9.599, 1.386, 22.673], [0.848, 6.679, 20.715], [2.396, 6.794, 9.961], [2.462, 9.389, 18.102], [9.386, 5.033, 12.488], [2.747, 2.234, 13.872], [9.743, 5.646, 19.078], [5.368, 1.951, 14.002], [9.691, 10.052, 14.636], [9.518, 9.715, 17.975], [8.598, 6.358, 15.221], [2.794, 8.625, 11.724], [6.226, 9.447, 17.789], [6.835, 2.136, 13.323], [2.278, 7.722, 14.34], [3.675, 6.92, 16.546], [1.772, 8.062, 12.742], [8.154, 9.184, 12.571], [0.726, 3.766, 10.523], [4.836, 4.561, 15.167], [8.226, 2.88, 16.58], [7.682, 1.515, 14.47], [0.06, 4.208, 13.285], [7.54, 4.467, 16.043], [10.301, 6.269, 13.138], [0.976, 4.182, 16.413], [6.993, 6.131, 10.706]]}, "structure_after_r2SCAN": {"cell_angstrom": [10.5, 10.5, 28.0], "elements": "O O O O Si O O Si O O O Si O O Si O O Si O O O O O O O O O O Si O Si O Si O O Si O Si O O O O Si O Si O O Si O O Si Si Si O O Si O O O O O Si Si O Si Si O Si Si Si O O O O O O O O O O Hf Hf Hf Hf Hf O Hf O O Hf Hf O O O O O O O O Hf O O O Hf Hf O Hf O O Hf Hf O Hf O O Hf O O O O O O Hf O O Hf Hf Hf O O Hf Hf Hf O Hf O O O O O O O O O Be O O O O O Be Be O Be Be O O Be O Be Be O O Be Be Be O Be", "tags": "010000101011000010001100101101100111011101101010101010001111111000110110212121212221211122121222221122121221111222212111122112112111222211111221111111111111111111111111", "positions_angstrom": [[1.927, 1.31, 7.664], [8.815, 0.493, 16.893], [3.949, 4.829, 5.893], [0.362, 1.265, 5.544], [1.901, 1.433, 6.032], [4.692, 8.739, 5.409], [8.24, 6.029, 16.521], [2.369, 4.428, 6.023], [9.486, 0.716, 11.458], [0.579, 6.617, 7.467], [3.814, 10.418, 14.088], [7.939, 4.87, 12.836], [9.398, 4.539, 7.244], [5.057, 4.369, 8.094], [8.849, 8.543, 6.089], [2.846, 0.21, 5.517], [0.36, 9.209, 12.386], [0.757, 1.27, 8.781], [10.086, 7.746, 5.368], [2.122, 8.178, 5.888], [6.832, 0.791, 11.444], [0.919, 6.852, 11.944], [7.41, 8.107, 5.456], [7.438, 3.297, 8.47], [5.412, 2.561, 9.96], [5.612, 6.641, 6.703], [4.754, 8.028, 9.632], [1.481, 1.01, 12.146], [5.364, 5.053, 6.663], [1.262, 3.741, 11.933], [4.131, 1.275, 13.344], [6.166, 9.104, 7.527], [8.04, 3.655, 6.992], [0.204, 2.743, 13.858], [0.384, 5.24, 9.676], [8.82, 8.14, 9.268], [9.86, 1.13, 7.976], [9.528, 8.997, 13.444], [5.168, 5.233, 13.743], [0.692, 2.621, 9.616], [2.357, 2.89, 5.47], [8.257, 9.565, 9.869], [3.64, 7.592, 10.73], [6.804, 4.389, 6.182], [1.458, 2.419, 12.858], [1.598, 4.3, 7.479], [4.241, 1.119, 11.741], [5.981, 8.136, 6.22], [7.377, 3.46, 12.448], [1.528, 5.65, 5.268], [5.499, 6.559, 12.993], [9.491, 1.085, 6.389], [6.089, 3.826, 9.231], [8.904, 10.156, 5.937], [3.611, 9.394, 7.715], [0.962, 7.053, 5.95], [7.063, 6.242, 12.323], [10.362, 7.874, 9.788], [7.91, 6.985, 9.801], [0.928, 10.494, 9.822], [6.355, 4.953, 10.269], [8.138, 10.32, 11.286], [5.415, 1.132, 10.631], [8.875, 8.168, 7.663], [4.966, 9.235, 8.606], [0.256, 5.11, 7.982], [4.537, 6.665, 11.701], [0.902, 6.777, 10.325], [3.306, 9.262, 6.116], [0.47, 10.542, 11.37], [5.221, 0.044, 9.491], [8.444, 2.309, 6.169], [2.73, 6.773, 22.466], [2.739, 8.155, 18.721], [2.726, 1.524, 22.468], [3.7, 9.753, 16.881], [6.228, 9.213, 22.524], [6.375, 2.213, 17.952], [4.475, 1.563, 20.514], [1.019, 6.636, 17.012], [9.729, 5.402, 20.994], [4.479, 2.816, 22.098], [0.98, 8.065, 22.096], [2.504, 2.818, 16.001], [7.977, 8.066, 22.096], [0.872, 9.631, 17.712], [0.696, 7.714, 18.586], [9.681, 0.403, 18.994], [7.978, 1.566, 20.513], [0.979, 2.815, 22.097], [0.991, 1.267, 18.327], [2.729, 9.214, 22.528], [6.044, 10.549, 16.437], [0.98, 4.287, 20.708], [0.974, 1.565, 20.512], [2.729, 3.965, 22.526], [9.727, 6.77, 22.466], [7.976, 6.816, 20.511], [5.446, 7.868, 13.949], [2.077, 6.046, 15.407], [6.227, 6.772, 22.466], [9.729, 3.961, 22.519], [6.219, 8.01, 17.742], [2.731, 0.152, 20.999], [9.55, 1.458, 15.253], [6.228, 1.523, 22.468], [6.228, 5.402, 20.995], [10.125, 2.935, 18.491], [9.494, 7.435, 13.991], [8.333, 1.935, 18.333], [6.387, 2.027, 15.818], [7.978, 9.539, 20.708], [6.228, 0.152, 20.998], [9.729, 9.21, 22.519], [6.229, 3.964, 22.523], [4.673, 0.894, 18.029], [4.476, 6.813, 20.509], [0.739, 5.463, 14.016], [6.127, 5.736, 18.851], [4.29, 2.009, 16.366], [2.78, 0.357, 18.871], [4.478, 4.287, 20.709], [4.478, 8.064, 22.096], [6.153, 4.068, 15.835], [3.443, 4.532, 15.453], [7.979, 2.816, 22.097], [4.013, 8.72, 15.095], [7.798, 6.826, 18.297], [4.478, 9.537, 20.709], [2.732, 5.488, 18.83], [0.939, 4.556, 18.183], [4.328, 6.852, 18.332], [9.73, 0.152, 20.996], [0.982, 9.538, 20.71], [2.729, 5.402, 20.996], [7.978, 4.288, 20.707], [6.169, 10.347, 18.898], [8.169, 5.08, 14.433], [2.261, 2.866, 18.054], [9.213, 8.368, 18.189], [0.94, 1.485, 16.249], [9.729, 1.52, 22.469], [0.978, 6.813, 20.512], [2.456, 6.802, 9.88], [2.578, 9.504, 17.927], [9.491, 5.106, 12.337], [2.846, 2.334, 13.749], [9.863, 5.778, 18.889], [5.473, 2.026, 13.832], [9.793, 10.108, 14.543], [9.63, 9.834, 17.776], [8.732, 6.378, 15.074], [2.866, 8.67, 11.62], [6.36, 9.54, 17.573], [6.94, 2.198, 13.136], [2.372, 7.81, 14.206], [3.795, 7.006, 16.365], [1.855, 8.118, 12.649], [8.208, 9.249, 12.518], [0.793, 3.812, 10.45], [4.961, 4.639, 15.074], [8.359, 2.964, 16.396], [7.807, 1.599, 14.278], [0.162, 4.294, 13.153], [7.671, 4.502, 15.892], [10.384, 6.34, 13.028], [1.093, 4.286, 16.26], [7.031, 6.181, 10.654]]}, "run_times": ["melt and quench of 2 cells with the learned potential PET-MAD, 64 runs (168 atoms): 2,757 to 4,748 s each on 4 vCPUs (AMD EPYC, Intel Xeon).", "r²SCAN relaxation, 128 runs (168 atoms): 110 to 756 s each on 16 vCPUs (AMD EPYC, Intel Xeon).", "HSE06 single point, 4 runs (168 atoms): 396 to 638 s each on 16 vCPUs (AMD EPYC, Intel Xeon)."]}